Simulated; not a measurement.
{"formula": "Y2NiAg", "space_group": "P4/mmm", "property": "relaxed structure and formation energy", "method": {"name": "r²SCAN", "program": "dft", "known_error": "On alloys and other crystals with few anions or none in our tests, it missed measured formation enthalpies by 0.05 eV per atom and volumes by 1.5% on average. Its competing phases and elements may have used any of our builds. Put on one zero, their energies agreed within 0.13 meV per atom in nine of ten, but about one magnetic run in fifty ended in another state."}, "notes": ["A learned potential took the relaxation's first steps, and DFT finished it. No distortion of lower symmetry was looked for, except any that an order of spins or orbitals brings, so the crystal may be unstable against one.", "The hull is built from a list of measured and predicted phases of these elements, in the same method. Most of those were relaxed by a learned potential and then loosely by DFT, which in a few left the potential's cell as it was.", "In our tests the cohesive energies of 22 transition metals missed by 0.4 eV per atom on average, and a compound carries its elements' errors in proportion.", "The states at the Fermi level are averaged over about 0.1 eV.", "The formation energy is relative to hcp Y (ferromagnetic in r²SCAN, unlike the real metal; the moments lower that metal by about 40 meV per Y atom), ferromagnetic fcc Ni and fcc Ag.", "Our list of phases has no other structure of this formula, so none was compared."], "values": {"formation_energy_eV_per_atom": -0.314, "energy_above_hull_meV_per_atom": 34, "cohesive_energy_eV_per_atom": 4.25, "band_gap_eV": 0.0, "states_at_fermi_level_per_eV_per_atom": 0.77, "unenhanced_sommerfeld_coefficient_mJ_per_K2_per_mol_of_atoms": 1.82, "density_g_per_cm3": 6.67, "volume_Å3_per_atom": 21.43, "magnetic_order": "none", "dimensions_of_bonding": 3, "is_polar": false, "nearest_neighbours_Å": {"Y–Ni": 2.94, "Y–Ag": 3.13}, "neighbours": {"Y": "4 Ni at 2.94 Å, 4 Ag at 3.13 Å and 5 Y (1 at 3.28 and 4 at 3.45 Å)", "Ni": "8 Y at 2.94 Å [cube]", "Ag": "8 Y at 3.13 Å and 4 Ag at 3.45 Å"}, "shortest_distances_of_other_pairs_Å": {"Ni–Ni": 3.45, "Ni–Ag": 3.6}, "lowest_mixture_of_other_formulas": [{"formula": "YAg", "space_group": "Pm-3m", "share_of_atoms": 0.5, "formation_energy_eV_per_atom": -0.323, "structure_is_from": "the Materials Project"}, {"formula": "YNi", "space_group": "Pnma", "share_of_atoms": 0.5, "formation_energy_eV_per_atom": -0.374, "structure_is_from": "the Materials Project"}], "energy_above_that_mixture_meV_per_atom": 34}, "structure": {"cell": {"a": 3.45, "c": 7.203}, "sites": [["Y", "2g", 0, 0, 0.2274], ["Ni", "1c", 0.5, 0.5, 0], ["Ag", "1d", 0.5, 0.5, 0.5]], "relaxed_in": "r²SCAN", "before_relaxation": {"source": "a calculated one from the Alexandria database", "space_group": "P4/mmm", "cell": {"a": 3.46, "c": 7.316}, "sites": [["Y", "2g", 0, 0, 0.2264], ["Ni", "1c", 0.5, 0.5, 0], ["Ag", "1d", 0.5, 0.5, 0.5]]}}, "notes_on_the_results": {"notes": ["No lower state came from starting with parallel or opposed spins."]}, "run_times": {"relaxation_and_ground_state": ["The learned potential PET-OMat, first guess at the structure, which DFT may not use (4 atoms): 11 s on 4 vCPUs (AMD EPYC).", "r²SCAN single point, 10 runs: from 7 s (4 atoms, 100 k-points, spin-polarised) to 27 s (8 atoms, 192 k-points, spin-polarised, light settings) on 4 vCPUs (AMD EPYC), summing to 2.2 min.", "r²SCAN relaxation (4 atoms, 432 k-points, 4 steps): 12 s on 4 vCPUs (AMD EPYC).", "r²SCAN relaxation (4 atoms, 2,352 k-points, 6 steps): 11 s on 16 vCPUs (AMD EPYC).", "r²SCAN single point with band energies (4 atoms, 512 k-points, bands at 228 k-points): 14 s on 4 vCPUs (AMD EPYC).", "Together these used 14 vCPU-minutes."]}}